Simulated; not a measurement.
{"formula": "PbTe3", "space_group": "Im-3m", "property": "plasma frequency and Fermi velocity", "method": {"name": "r²SCAN+rVV10", "program": "The DFT code and BoltzTraP2 26.3.1", "known_error": "In our tests on 28 metals, its plasma frequencies missed the measured ones by 13% in the median and were mostly too high, most of all in the magnets Fe and FeSn, at 1.7 and 2.6 times the measured."}, "notes": ["BoltzTraP2 interpolated the bands from 413 irreducible k-points. The sums over the Fermi surface are at 300 K, without spin–orbit coupling. The plasma frequency is Drude's, unscreened. All electrons are taken to have one mean free path λ, which isn't calculated. Correlations that make electrons heavier are left out."], "caution": "The crystal's structure or ground state is in some doubt; see the notes after the results.", "values": {"plasma_frequency_eV": 7.31, "rms_fermi_velocity_1e5_m_per_s": 14.9, "resistivity_times_mean_free_path_1e-16_ohm_m2": 13.9}, "structure": {"cell": {"a": 6.426}, "sites": [["Pb", "2a", 0, 0, 0], ["Te", "6b", 0, 0.5, 0.5]], "relaxed_in": "r²SCAN+rVV10", "starting_structure": "a calculated one from the Alexandria database"}, "ground_state": {"method": "r²SCAN+rVV10", "program": "dft", "energy_above_hull_meV_per_atom": 72, "magnetic_order": "none"}, "notes_on_the_results": {"notes": ["On their own k-mesh, these sums have 0.31 states per eV and atom at the Fermi level.", "The remaining notes are on the crystal's structure and ground state.", "Another structure of this formula, one from Alexandria in space group P4/mmm, lies 9 meV per atom below the crystal.", "Spin–orbit coupling takes the ground state's density of states at the Fermi level from 0.36 to 0.43 per eV per atom."]}, "run_times": {"this_property": ["r²SCAN+rVV10 single point with band energies, 3 runs (4 atoms, 7×7×7 k-mesh): from 10 s (bands at 165 k-points) to 18 s (bands at 72 k-points) on 4 vCPUs (AMD EPYC), summing to 44 s.", "r²SCAN+rVV10 single point with band energies, 4 runs (4 atoms, 7×7×7 k-mesh): from 5 s to 10 s (both of those: bands at 320 k-points) on 16 vCPUs, summing to 29 s.", "BoltzTraP2, band interpolation and Boltzmann transport, 4 runs (4 atoms, 3 bands): from 8 s (35 irreducible k-points) to 10 s (165 irreducible k-points) on 4 vCPUs (Intel Xeon), summing to 36 s.", "Together these used 13 vCPU-minutes."]}}